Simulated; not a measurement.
{"formula": "CaZn2AlSi", "space_group": "Imm2", "property": "electric field gradients and quadrupole couplings", "method": {"name": "r²SCAN", "program": "dft", "known_error": "In our tests on 74 crystals, 83 quadrupole couplings of various elements lay typically 10% from the measured ones, and within 25% four times in five, though small ones can be far off."}, "notes": ["The gradients are for atoms at rest. Vzz is the tensor's principal value of largest size. A coupling is the size of eQVzz/h, for the isotope's tabulated quadrupole moment Q (Stone, IAEA, INDC(NDS)-0833, 2021). A site's number counts its element's sites in the structure's order."], "caution": "Some of these results are doubtful; see the notes after them.", "values": {"sites": {"Ca": {"Vzz_1e21_V_per_m2": 1.06, "asymmetry": 0.08, "isotope": "43Ca", "quadrupole_coupling_size_MHz": 1.04, "highest_NQR_line_MHz": 0.224}, "Zn1": {"Vzz_1e21_V_per_m2": -2.15, "asymmetry": 0.47, "isotope": "67Zn", "quadrupole_coupling_size_MHz": 6.36, "highest_NQR_line_MHz": 1.83}, "Zn2": {"Vzz_1e21_V_per_m2": -2.95, "asymmetry": 0.14, "isotope": "67Zn", "quadrupole_coupling_size_MHz": 8.69, "highest_NQR_line_MHz": 2.6}, "Al": {"Vzz_1e21_V_per_m2": -1.75, "asymmetry": 0.29, "Vzz_axis": "along c", "isotope": "27Al", "quadrupole_coupling_size_MHz": 6.19, "highest_NQR_line_MHz": 1.83}, "Si": {"Vzz_1e21_V_per_m2": 0.6, "asymmetry": 0.34}}}, "structure": {"cell": {"a": 4.057, "b": 4.118, "c": 10.911}, "sites": [["Ca", "2a", 0, 0, 0], ["Zn", "2a", 0, 0, 0.3864], ["Zn", "2b", 0, 0.5, 0.7466], ["Al", "2b", 0, 0.5, 0.2489], ["Si", "2a", 0, 0, 0.6069]], "relaxed_in": "r²SCAN", "starting_structure": "a calculated one from the Alexandria database"}, "ground_state": {"method": "r²SCAN", "program": "dft", "energy_above_hull_meV_per_atom": 0, "magnetic_order": "none"}, "notes_on_the_results": {"notes": ["By Löwdin's projections, Al's p orbital along the axis of Vzz holds 0.96 electrons, and the two across it 0.90 each on average. These counts move charge from anions to cations, so they compare only between sites with like neighbours, and to about 0.03 electron. In our tests an imbalance of under 0.2 electron followed the gradient poorly.", "At Ca, Zn1, Zn2 and Si, a coarser mesh of k-points may change the gradient by up to a quarter, or by 0.04 × 10²¹ V/m² where it is small."]}, "run_times": {"this_property": ["r²SCAN single point with electric field gradients (5 atoms, 4,500 k-points): 16 s on 16 vCPUs (AMD EPYC).", "r²SCAN single point with electric field gradients (5 atoms, 2,048 k-points): 30 s on 4 vCPUs (AMD EPYC).", "r²SCAN single point (5 atoms, 972 k-points): 19 s on 4 vCPUs (AMD EPYC).", "Together these used 7.5 vCPU-minutes."]}}